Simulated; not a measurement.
{"formula": "Mg3PtGa3", "space_group": "C2/m", "property": "Bader charges", "method": {"name": "r²SCAN, with Bader's analysis of the density", "program": "our DFT code", "known_error": "In our tests on over 100 crystals, our DFT code's and VASP's mean charges of an element differed by 0.01 e in the median, and by about 0.3 e at most, in perchlorates, where our DFT code's match a calculation with all the electrons."}, "notes": ["Sites are numbered by element in the order of the structure's list, and are given only where an element's atoms differ by 0.05 e or more.", "A Bader charge is not an oxidation state: in a salt it's usually smaller, and in an alloy it also counts how the atoms share the space.", "Our own script averages the atoms' charges, and gives any maximum of the density on a bond between two like atoms of a non-metal or metalloid to those atoms.", "Electrons between the atoms, as in an electride, count as an atom's unless the density has a maximum there.", "The values leave out spin–orbit coupling."], "values": {"mean_charges_e": {"Mg": 1.56, "Pt": -2.12, "Ga": -0.85}, "charges_of_unlike_sites_e": {"Mg1": 1.59, "Mg2": 1.53, "Mg3": 1.56, "Ga1": 0.1, "Ga2": -1.41, "Ga3": -1.24}, "mean_basin_volumes_Å3": {"Mg": 6.7, "Pt": 30.1, "Ga": 25.5}}, "structure": {"cell": {"a": 9.996, "b": 3.472, "c": 15.131, "beta": 105.15}, "sites": [["Mg", "4i", -0.0027, 0, 0.3673], ["Mg", "4i", 0.125, 0, 0.924], ["Mg", "4i", 0.248, 0, 0.2323], ["Pt", "4i", 0.2837, 0, 0.6329], ["Ga", "4i", 0.354, 0, 0.4768], ["Ga", "4i", 0.3958, 0, 0.9264], ["Ga", "4i", 0.4832, 0, 0.78]], "relaxed_in": "r²SCAN", "starting_structure": "a calculated one from the Alexandria database"}, "ground_state": {"method": "r²SCAN", "program": "our DFT code", "energy_above_hull_meV_per_atom": 39, "magnetic_order": "none"}, "run_times": {"this_property": ["Our DFT code, r²SCAN single point with Bader charges (14 atoms, 405 k-points): 21 s on 16 vCPUs (AMD EPYC)."]}}